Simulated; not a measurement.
{"formula": "TeI3Br", "space_group": "Pmn2_1", "property": "electric field gradients and quadrupole couplings", "method": {"name": "r²SCAN+rVV10", "program": "dft", "known_error": "In our tests on 74 crystals, 83 quadrupole couplings of various elements lay typically 10% from the measured ones, and within 25% four times in five, though small ones can be far off."}, "notes": ["The gradients are for atoms at rest. Vzz is the tensor's principal value of largest size. A coupling is the size of eQVzz/h, for the isotope's tabulated quadrupole moment Q (Stone, IAEA, INDC(NDS)-0833, 2021). A site's number counts its element's sites in the structure's order.", "Spin–orbit coupling is left out, which can move the gradients at and beside Te and I. In our tests it moved some heavy elements' by next to nothing, and Bi's in Bi₂Se₃ by over half.", "The remaining notes are on the crystal's structure and ground state.", "With spin–orbit coupling a gap in r²SCAN+rVV10 is usually too narrow, so it needn't be nearer the real one than the gap without."], "caution": "The crystal's structure or ground state is in some doubt; see the notes after the results.", "values": {"sites": {"Te": {"Vzz_1e21_V_per_m2": -37.6, "asymmetry": 0.79}, "I1": {"Vzz_1e21_V_per_m2": -22.0, "asymmetry": 0.28, "isotope": "127I", "quadrupole_coupling_size_MHz": 366, "highest_NQR_line_MHz": 108}, "I2": {"Vzz_1e21_V_per_m2": 112, "asymmetry": 0.2, "isotope": "127I", "quadrupole_coupling_size_MHz": 1859, "highest_NQR_line_MHz": 553}, "Br": {"Vzz_1e21_V_per_m2": 59.5, "asymmetry": 0.01, "Vzz_axis": "towards a neighbouring Te", "isotope": "79Br", "quadrupole_coupling_size_MHz": 444, "highest_NQR_line_MHz": 222}}}, "structure": {"cell": {"a": 10.312, "b": 8.964, "c": 4.465}, "sites": [["Te", "2a", 0, 0.1836, 0], ["I", "2a", 0, 0.8422, 0.1986], ["I", "4b", 0.2234, 0.1998, 0.353], ["Br", "2a", 0, 0.4633, 0.8791]], "relaxed_in": "r²SCAN+rVV10", "starting_structure": "a calculated one from the Alexandria database"}, "ground_state": {"method": "r²SCAN+rVV10", "program": "dft", "energy_above_hull_meV_per_atom": 54, "magnetic_order": "none"}, "notes_on_the_results": {"notes": ["Among the atoms of Br, Vzz lies along 2 different directions.", "By Löwdin's projections, Br's p orbital along the axis of Vzz holds 1.40 electrons, and the two across it 1.95 each on average. These counts move charge from anions to cations, so they compare only between sites with like neighbours, and to about 0.03 electron. In our tests such counts followed large changes of a gradient, but not always those of about 10%.", "The remaining notes are on the crystal's structure and ground state.", "The crystal's relaxation moved far from the starting structure.", "In our tests on crystals of molecules, so narrow a gap in r²SCAN+rVV10 was typically 25 to 40% narrower than HSE06's, which may itself be too narrow."]}, "run_times": {"this_property": ["r²SCAN+rVV10 single point with electric field gradients (10 atoms, 108 k-points): 50 s on 4 vCPUs (Intel Xeon).", "r²SCAN+rVV10 single point (10 atoms, 108 k-points): 68 s on 4 vCPUs (Intel Xeon).", "Together these used 7.9 vCPU-minutes."]}}